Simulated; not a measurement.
{"material": "Pd₃P on GaN(0001)", "family": "contacts to nitride semiconductors", "design": {"semiconductor": "GaN", "face": "(0001)", "contact": "Pd3P"}, "name": "Pd₃P on GaN(0001)", "semiconductor": "GaN", "semiconductor_face": "(0001)", "contact": "Pd3P", "contact_structure": "relaxed from COD 1539070", "contact_space_group": "Pnma", "spin": "none, so any magnetic order is left out", "terminating_element": null, "segregated_element": null, "method": "Periodic cells of alternating semiconductor and contact, each with two interfaces and its own orientation of the contact, which takes the strain. The learned potential PET-MAD chose each cell's endings and arrangement. Our DFT code then relaxed all but the semiconductor's middle in r²SCAN (PAW, 480 eV). A barrier joins r²SCAN's Fermi level to the bulk's HSE06 band edges through the electrostatic potential in that middle, with spin–orbit coupling in the valence edge. It is the named face's, and the interface energy is the mean of that face's and the opposite one's. The interface energy is against the bulk semiconductor and the strained contact, whose strain energy is the learned potential's, at the chemical potentials given, which are in the middle of any range that is left free, and against the pure element for any added atoms. That with no reservoir has each cell at the potentials that favour it least, of those that the two crystals allow. A relaxation has settled once its forces are under 0.12 eV/Å and the next step promises under 0.03 eV, or once they are under 0.35 eV/Å and two steps have gained under 0.03 eV.", "check_against_measurements": {"summary": "This method failed its comparison with measurements on such contacts. Against published electron barriers of 13 contacts on GaN and AlN, it was 1.16 eV off (root mean square), though studies of n-type and p-type layers differ by more than that among themselves. Within one study, the difference between two contacts was 1.00 eV off, which is worse than the 0.42 eV of predicting none. AlGaN₂, BN, most compounds and interface energies are unchecked. That comparison came before the search was made to favour stoichiometric faces, and a rerun of most of its cases was still worse than predicting none. The calculated gaps of GaN and AlN are 3.15 and 5.61 eV, against a measured 3.43 (Liu et al., MRS Proceedings) and 6.02 (Physical Review B 82, 075208, 2010). So these values are this method's, and aren't known to be a real contact's.", "properties": {}}, "notes": ["on this polar face the barrier is rough, as the potential's slope in the semiconductor's middle is followed in a straight line to the face", "every interface is clean and at 0 K; the search lets the outer 3 to 4 Å of each crystal mix, which for a reactive metal can take up most or all of the contact, as that may be only 11 Å thick", "the search is short and can miss the lowest arrangement, and the barriers have no image lowering or band bending", "the k-mesh is shifted to leave out the zone's centre, so states at a band's very edge aren't sampled; a negative barrier means that the Fermi level lies in the band, and its size is rough", "VASP supplied the band edges' small steps from the k-mesh to the true extrema, and the spin–orbit shift", "in choosing the cells, any more or less N than a stoichiometric face has was priced at whichever end of the semiconductor's range of chemical potentials favours it least", "the search could add or remove outer atoms, so the element that meets the contact needn't be the one that usually ends this face"], "caution": "Some of these results are doubtful; see the notes after them.", "electron_barrier_eV": 1.15, "hole_barrier_eV": 2.01, "hse06_band_gap_eV": 3.15, "interface_energy_J_per_m2": 1.29, "interface_energy_with_no_reservoir_J_per_m2": 1.55, "values_are": "means over the cells", "cells_without_a_result": 0, "barrier_standard_error_eV": 0.19, "barrier_standard_error_is": "from the 0.27 eV by which such a contact's cells usually scatter", "chemical_potentials_against_the_elements_eV": {"Ga": -0.65, "N": -0.65, "Pd": -0.35, "P": -1.04}, "cells": [{"contact_face": "(110)", "contact_strains_percent": [5.8, -0.2], "area_angstrom2": 52.8, "formula": "Ga54N54P12Pd35", "electron_barrier_eV": 1.06, "hole_barrier_eV": 2.09, "interface_energy_J_per_m2": 1.56, "rough_electron_barrier_at_the_opposite_face_eV": 1.91, "k_mesh": [6, 4, 1], "largest_force_eV_per_angstrom": 0.094, "relaxation_settled": true, "thickest_mixed_layer_angstrom": 0.0, "contact_atoms": 47, "contact_atoms_over_3.6_angstrom_from_the_semiconductors": 32, "structure_from_the_learned_potential": {"lattice_angstrom": [[0.0, 5.523, 0.0], [-9.565, 0.0, 0.0], [-2.984, -0.012, 37.256]], "species": ["Pd", "Pd", "Pd", "Pd", "P", "Pd", "P", "Pd", "Pd", "Pd", "Pd", "Pd", "P", "N", "N", "N", "N", "N", "N", "Ga", "Ga", "Ga", "Ga", "Ga", "Ga", "N", "N", "N", "N", "N", "N", "Ga", "Ga", "Ga", "Ga", "Ga", "Ga", "N", "N", "N", "N", "N", "N", "Ga", "Ga", "Ga", "Ga", "Ga", "Ga", "N", "N", "N", "N", "N", "N", "Ga", "Ga", "Ga", "Ga", "Ga", "Ga", "N", "N", "N", "N", "N", "N", "Ga", "Ga", "Ga", "Ga", "Ga", "Ga", "N", "N", "N", "N", "N", "N", "Ga", "Ga", "Ga", "Ga", "Ga", "Ga", "N", "N", "N", "N", "N", "N", "Ga", "Ga", "Ga", "Ga", "Ga", "Ga", "N", "N", "N", "N", "N", "N", "Ga", "Ga", "Ga", "Ga", "Ga", "Ga", "N", "N", "N", "N", "N", "N", "Ga", "Ga", "Ga", "Ga", "Ga", "Ga", "Pd", "P", "Pd", "Pd", "Pd", "Pd", "P", "Pd", "P", "Pd", "Pd", "Pd", "Pd", "Pd", "P", "Pd", "Pd", "P", "Pd", "Pd", "Pd", "Pd", "P", "Pd", "Pd", "P", "Pd", "Pd", "Pd", "Pd", "P", "Pd", "Pd", "P"], "cartesian_positions_angstrom": [[-5.19, 4.407, -15.033], [-8.13, 4.438, -15.0], [-3.585, 1.697, -15.028], [-6.556, 1.67, -14.962], [-8.794, 1.09, -14.508], [-1.049, 2.829, -14.453], [-4.877, 0.738, -13.425], [-2.968, 4.836, -13.049], [-5.077, 2.854, -12.764], [-6.757, 5.349, -12.723], [-8.485, 2.504, -12.716], [-0.02, 5.366, -12.623], [-1.077, 3.352, -12.284], [-1.519, 2.825, -10.754], [-3.167, 5.488, -10.784], [-4.789, 2.768, -10.674], [-6.399, 5.507, -10.628], [-7.975, 2.768, -10.621], [-0.013, 5.524, -10.522], [-3.221, 1.802, -10.206], [-4.772, 4.616, -10.124], [-6.379, 1.836, -10.096], [-7.963, 4.583, -10.013], [-9.49, 1.826, -9.985], [-1.64, 4.708, -9.956], [-3.168, 1.839, -8.193], [-4.773, 4.612, -8.128], [-6.373, 1.841, -8.105], [-0.008, 1.843, -8.052], [-7.968, 4.598, -8.05], [-1.608, 4.596, -8.044], [-4.771, 2.767, -7.517], [-6.364, 0.004, -7.475], [-3.21, 0.019, -7.47], [-7.953, 2.758, -7.445], [-9.558, 5.515, -7.436], [-1.613, 2.748, -7.456], [-6.371, 0.0, -5.508], [-7.967, 2.758, -5.491], [-3.192, 0.009, -5.513], [-4.773, 2.762, -5.537], [-0.001, -0.001, -5.488], [-1.601, 2.759, -5.504], [-7.964, 4.604, -4.871], [0.0, 1.843, -4.868], [-4.782, 4.598, -4.879], [-6.365, 1.841, -4.878], [-1.599, 4.604, -4.873], [-3.194, 1.844, -4.87], [-7.971, 4.602, -2.917], [0.0, 1.841, -2.917], [-4.783, 4.602, -2.917], [-6.377, 1.841, -2.917], [-1.594, 4.602, -2.917], [-3.188, 1.841, -2.917], [-6.377, 0.0, -2.277], [-7.971, 2.761, -2.277], [-3.188, 0.0, -2.277], [-4.783, 2.761, -2.277], [0.0, 0.0, -2.277], [-1.594, 2.761, -2.277], [-6.377, 0.0, -0.32], [-7.971, 2.761, -0.32], [-3.188, 0.0, -0.32], [-4.783, 2.761, -0.32], [0.0, 0.0, -0.32], [-1.594, 2.761, -0.32], [-7.971, 4.602, 0.32], [0.0, 1.841, 0.32], [-4.783, 4.602, 0.32], [-6.377, 1.841, 0.32], [-1.594, 4.602, 0.32], [-3.188, 1.841, 0.32], [-7.971, 4.602, 2.277], [0.0, 1.841, 2.277], [-4.783, 4.602, 2.277], [-6.377, 1.841, 2.277], [-1.594, 4.602, 2.277], [-3.188, 1.841, 2.277], [-6.377, 0.0, 2.917], [-7.971, 2.761, 2.917], [-3.188, 0.0, 2.917], [-4.783, 2.761, 2.917], [0.0, 0.0, 2.917], [-1.594, 2.761, 2.917], [-6.374, -0.004, 4.878], [-7.971, 2.759, 4.874], [-3.19, 0.002, 4.877], [-4.779, 2.76, 4.873], [-0.004, -0.002, 4.874], [-1.6, 2.761, 4.876], [-7.974, 4.603, 5.497], [-0.004, 1.842, 5.497], [-4.776, 4.596, 5.507], [-6.371, 1.842, 5.496], [-1.599, 4.601, 5.506], [-3.19, 1.84, 5.515], [-0.007, 1.845, 7.456], [-6.367, 1.838, 7.457], [-1.603, 4.603, 7.467], [-7.977, 4.603, 7.46], [-4.772, 4.587, 7.473], [-3.192, 1.842, 7.484], [-7.968, 2.752, 8.062], [-6.368, 5.516, 8.052], [-0.013, 0.007, 8.078], [-1.595, 2.767, 8.103], [-3.189, 0.002, 8.11], [-4.786, 2.753, 8.123], [-7.958, 2.746, 10.014], [-6.356, 5.495, 10.013], [-0.021, 0.018, 10.038], [-1.588, 2.778, 10.07], [-3.194, 0.011, 10.079], [-4.801, 2.733, 10.119], [-7.982, 4.608, 10.598], [-6.409, 1.802, 10.712], [-9.558, 1.852, 10.703], [-4.778, 4.59, 10.729], [-3.172, 1.854, 10.755], [-1.604, 4.618, 10.747], [-6.847, 0.306, 12.811], [-8.519, 3.968, 12.884], [-4.101, 4.397, 13.124], [-9.226, 1.789, 13.219], [-2.593, 1.743, 13.194], [-1.254, 4.45, 13.232], [-4.747, 1.078, 13.56], [-6.544, 2.953, 13.753], [-0.936, 0.661, 14.85], [-8.616, 4.762, 15.031], [-5.857, 0.072, 15.43], [-4.306, 2.569, 15.42], [-2.99, -0.126, 15.554], [-1.371, 2.839, 15.561], [-6.332, 3.42, 16.095], [-8.207, 1.98, 16.037], [-0.716, 0.232, 17.166], [-2.452, 3.919, 17.292], [-7.665, 4.463, 17.686], [-4.706, 4.362, 17.715], [-6.034, 1.61, 17.796], [-3.083, 1.722, 17.829], [-8.294, 1.136, 18.2], [-0.494, 2.977, 18.343], [-2.534, 4.706, 19.465], [-4.389, 0.678, 19.413], [-9.394, 0.066, 19.94], [-6.43, -0.179, 20.058], [-7.794, 2.625, 19.937], [-4.871, 2.861, 20.106], [-0.297, 3.392, 20.628], [-2.177, 1.914, 20.583], [-4.182, 0.127, 21.717], [-5.931, 3.96, 21.932]]}, "structure_relaxed_in_r2scan": {"lattice_angstrom": [[0.0, 5.523, 0.0], [-9.565, 0.0, 0.0], [-3.019, -0.016, 37.296]], "species": ["Pd", "Pd", "Pd", "Pd", "P", "Pd", "P", "Pd", "Pd", "Pd", "Pd", "Pd", "P", "N", "N", "N", "N", "N", "N", "Ga", "Ga", "Ga", "Ga", "Ga", "Ga", "N", "N", "N", "N", "N", "N", "Ga", "Ga", "Ga", "Ga", "Ga", "Ga", "N", "N", "N", "N", "N", "N", "Ga", "Ga", "Ga", "Ga", "Ga", "Ga", "N", "N", "N", "N", "N", "N", "Ga", "Ga", "Ga", "Ga", "Ga", "Ga", "N", "N", "N", "N", "N", "N", "Ga", "Ga", "Ga", "Ga", "Ga", "Ga", "N", "N", "N", "N", "N", "N", "Ga", "Ga", "Ga", "Ga", "Ga", "Ga", "N", "N", "N", "N", "N", "N", "Ga", "Ga", "Ga", "Ga", "Ga", "Ga", "N", "N", "N", "N", "N", "N", "Ga", "Ga", "Ga", "Ga", "Ga", "Ga", "N", "N", "N", "N", "N", "N", "Ga", "Ga", "Ga", "Ga", "Ga", "Ga", "Pd", "P", "Pd", "Pd", "Pd", "Pd", "P", "Pd", "P", "Pd", "Pd", "Pd", "Pd", "Pd", "P", "Pd", "Pd", "P", "Pd", "Pd", "Pd", "Pd", "P", "Pd", "Pd", "P", "Pd", "Pd", "Pd", "Pd", "P", "Pd", "Pd", "P"], "cartesian_positions_angstrom": [[-5.16, 4.444, -15.056], [-8.112, 4.483, -15.024], [-3.532, 1.705, -14.997], [-6.564, 1.651, -14.946], [-8.847, 1.107, -14.548], [-1.035, 2.839, -14.431], [-4.903, 0.76, -13.425], [-2.988, 4.834, -13.097], [-5.148, 2.848, -12.758], [-6.7, 5.255, -12.709], [-8.479, 2.467, -12.721], [-0.039, 5.355, -12.651], [-1.043, 3.321, -12.257], [-1.52, 2.847, -10.734], [-3.165, 5.499, -10.793], [-4.793, 2.768, -10.672], [-6.399, 5.5, -10.622], [-7.978, 2.762, -10.625], [-0.02, 5.525, -10.545], [-3.23, 1.804, -10.198], [-4.767, 4.618, -10.123], [-6.383, 1.836, -10.097], [-7.973, 4.581, -10.021], [-9.49, 1.82, -9.979], [-1.645, 4.723, -9.952], [-3.169, 1.84, -8.187], [-4.771, 4.612, -8.124], [-6.375, 1.841, -8.102], [-0.009, 1.842, -8.047], [-7.973, 4.599, -8.054], [-1.607, 4.602, -8.04], [-4.772, 2.766, -7.516], [-6.365, 0.001, -7.477], [-3.21, 0.018, -7.464], [-7.954, 2.759, -7.446], [-9.559, 5.514, -7.43], [-1.613, 2.751, -7.454], [-6.372, -0.002, -5.508], [-7.968, 2.758, -5.491], [-3.193, 0.01, -5.508], [-4.775, 2.762, -5.534], [-0.001, -0.001, -5.484], [-1.601, 2.759, -5.501], [-7.964, 4.603, -4.873], [-0.001, 1.843, -4.87], [-4.783, 4.599, -4.881], [-6.367, 1.84, -4.881], [-1.601, 4.605, -4.874], [-3.195, 1.845, -4.871], [-7.971, 4.602, -2.917], [0.0, 1.841, -2.917], [-4.783, 4.602, -2.917], [-6.377, 1.841, -2.917], [-1.594, 4.602, -2.917], [-3.188, 1.841, -2.917], [-6.377, 0.0, -2.277], [-7.971, 2.761, -2.277], [-3.188, 0.0, -2.277], [-4.783, 2.761, -2.277], [0.0, 0.0, -2.277], [-1.594, 2.761, -2.277], [-6.377, 0.0, -0.32], [-7.971, 2.761, -0.32], [-3.188, 0.0, -0.32], [-4.783, 2.761, -0.32], [0.0, 0.0, -0.32], [-1.594, 2.761, -0.32], [-7.971, 4.602, 0.32], [0.0, 1.841, 0.32], [-4.783, 4.602, 0.32], [-6.377, 1.841, 0.32], [-1.594, 4.602, 0.32], [-3.188, 1.841, 0.32], [-7.971, 4.602, 2.277], [0.0, 1.841, 2.277], [-4.783, 4.602, 2.277], [-6.377, 1.841, 2.277], [-1.594, 4.602, 2.277], [-3.188, 1.841, 2.277], [-6.377, 0.0, 2.917], [-7.971, 2.761, 2.917], [-3.188, 0.0, 2.917], [-4.783, 2.761, 2.917], [0.0, 0.0, 2.917], [-1.594, 2.761, 2.917], [-6.372, -0.008, 4.875], [-7.971, 2.755, 4.871], [-3.189, -0.001, 4.875], [-4.778, 2.757, 4.87], [-0.005, -0.004, 4.871], [-1.599, 2.759, 4.874], [-7.975, 4.599, 5.495], [-0.006, 1.838, 5.499], [-4.774, 4.592, 5.508], [-6.37, 1.839, 5.494], [-1.599, 4.598, 5.51], [-3.19, 1.837, 5.518], [-0.008, 1.837, 7.45], [-6.363, 1.831, 7.446], [-1.603, 4.595, 7.465], [-7.979, 4.594, 7.449], [-4.768, 4.58, 7.466], [-3.192, 1.835, 7.48], [-7.966, 2.74, 8.059], [-6.368, 5.506, 8.047], [-0.013, -0.002, 8.085], [-1.596, 2.758, 8.113], [-3.187, -0.005, 8.126], [-4.784, 2.746, 8.131], [-7.954, 2.725, 10.0], [-6.359, 5.475, 9.99], [-0.012, 0.002, 10.039], [-1.584, 2.762, 10.07], [-3.188, 0.002, 10.089], [-4.799, 2.725, 10.116], [-7.98, 4.578, 10.599], [-6.404, 1.782, 10.71], [-9.552, 1.837, 10.709], [-4.78, 4.584, 10.744], [-3.171, 1.848, 10.793], [-1.598, 4.604, 10.777], [-6.768, 0.258, 12.758], [-8.488, 3.929, 12.873], [-4.149, 4.416, 13.161], [-9.217, 1.758, 13.221], [-2.603, 1.789, 13.238], [-1.251, 4.422, 13.254], [-4.75, 1.147, 13.512], [-6.553, 2.898, 13.827], [-1.01, 0.677, 14.799], [-8.581, 4.903, 14.954], [-5.853, 0.144, 15.429], [-4.319, 2.519, 15.47], [-2.99, -0.22, 15.558], [-1.364, 2.838, 15.615], [-6.281, 3.508, 16.113], [-8.217, 2.115, 16.07], [-0.709, 0.2, 17.102], [-2.428, 3.901, 17.355], [-7.695, 4.467, 17.684], [-4.692, 4.432, 17.707], [-6.083, 1.678, 17.838], [-3.076, 1.711, 17.865], [-8.342, 1.132, 18.158], [-0.499, 2.938, 18.425], [-2.532, 4.839, 19.454], [-4.473, 0.718, 19.409], [-9.416, 0.068, 19.925], [-6.461, -0.248, 20.051], [-7.807, 2.53, 19.984], [-4.86, 2.885, 20.13], [-0.243, 3.419, 20.712], [-2.191, 2.065, 20.642], [-4.19, 0.094, 21.671], [-5.946, 3.954, 21.965]]}}, {"contact_face": "(010)", "contact_strains_percent": [6.0, 5.8], "area_angstrom2": 35.2, "formula": "Ga34N32P8Pd26", "electron_barrier_eV": 1.23, "hole_barrier_eV": 1.92, "interface_energy_J_per_m2": 1.03, "rough_electron_barrier_at_the_opposite_face_eV": 2.13, "k_mesh": [6, 4, 1], "largest_force_eV_per_angstrom": 0.065, "relaxation_settled": true, "thickest_mixed_layer_angstrom": 0.0, "contact_atoms": 34, "contact_atoms_over_3.6_angstrom_from_the_semiconductors": 22, "structure_from_the_learned_potential": {"lattice_angstrom": [[0.0, 5.523, 0.0], [-6.377, 0.0, 0.0], [-0.042, 4.279, 36.778]], "species": ["P", "P", "Pd", "Pd", "Pd", "Pd", "Pd", "Pd", "Ga", "Ga", "N", "N", "N", "N", "Ga", "Ga", "Ga", "Ga", "N", "N", "N", "N", "Ga", "Ga", "Ga", "Ga", "N", "N", "N", "N", "Ga", "Ga", "Ga", "Ga", "N", "N", "N", "N", "Ga", "Ga", "Ga", "Ga", "N", "N", "N", "N", "Ga", "Ga", "Ga", "Ga", "N", "N", "N", "N", "Ga", "Ga", "Ga", "Ga", "N", "N", "N", "N", "Ga", "Ga", "Ga", "Ga", "N", "N", "N", "N", "Ga", "Ga", "Ga", "Ga", "Pd", "Pd", "Pd", "Pd", "P", "P", "Pd", "Pd", "Pd", "Pd", "Pd", "P", "P", "Pd", "Pd", "Pd", "Pd", "Pd", "Pd", "P", "P", "Pd", "Pd", "Pd", "Pd", "Pd"], "cartesian_positions_angstrom": [[-4.13, 4.39, -12.66], [-0.626, 1.596, -12.672], [-4.829, 2.264, -11.972], [-2.132, 3.268, -11.944], [-6.323, 4.976, -11.982], [-2.65, 0.514, -11.847], [-0.555, 1.712, -10.233], [-4.222, 4.434, -10.208], [-1.484, 4.725, -9.952], [-3.288, 2.002, -9.94], [-0.03, 1.834, -8.105], [-1.56, 4.607, -8.055], [-4.749, 4.594, -8.097], [-3.216, 1.847, -8.048], [-6.312, 0.021, -7.484], [-3.196, 5.508, -7.453], [-4.843, 2.779, -7.48], [-1.579, 2.746, -7.45], [-3.179, 0.002, -5.499], [-4.792, 2.759, -5.506], [0.012, -0.001, -5.511], [-1.601, 2.765, -5.498], [-4.779, 4.599, -4.874], [-0.002, 1.837, -4.873], [-1.582, 4.608, -4.873], [-3.197, 1.846, -4.874], [-4.783, 4.602, -2.917], [0.0, 1.841, -2.917], [-1.594, 4.602, -2.917], [-3.188, 1.841, -2.917], [-3.188, 0.0, -2.277], [-4.783, 2.761, -2.277], [0.0, 0.0, -2.277], [-1.594, 2.761, -2.277], [-3.188, 0.0, -0.32], [-4.783, 2.761, -0.32], [0.0, 0.0, -0.32], [-1.594, 2.761, -0.32], [-4.783, 4.602, 0.32], [0.0, 1.841, 0.32], [-1.594, 4.602, 0.32], [-3.188, 1.841, 0.32], [-4.783, 4.602, 2.277], [0.0, 1.841, 2.277], [-1.594, 4.602, 2.277], [-3.188, 1.841, 2.277], [-3.188, 0.0, 2.917], [-4.783, 2.761, 2.917], [0.0, 0.0, 2.917], [-1.594, 2.761, 2.917], [-3.191, 0.003, 4.874], [-4.781, 2.759, 4.877], [-0.004, -0.0, 4.876], [-1.596, 2.76, 4.874], [-4.784, 4.602, 5.502], [-0.002, 1.842, 5.502], [-1.599, 4.601, 5.504], [-3.185, 1.842, 5.508], [-3.182, 1.841, 7.473], [-0.001, 1.837, 7.463], [-4.785, 4.6, 7.462], [-1.605, 4.604, 7.466], [-0.005, -0.006, 8.082], [-4.781, 2.757, 8.079], [-3.199, 0.003, 8.098], [-1.587, 2.767, 8.096], [-4.778, 2.74, 10.036], [-1.567, 2.779, 10.07], [-6.387, -0.019, 10.044], [-3.226, 0.018, 10.072], [-1.619, 4.626, 10.728], [-4.802, 4.569, 10.72], [-6.365, 1.812, 10.712], [-3.176, 1.867, 10.725], [0.49, 4.672, 13.066], [-3.055, 3.675, 12.838], [-1.806, 0.921, 12.847], [-5.342, 1.911, 13.07], [-0.989, 2.929, 13.776], [-3.852, 0.168, 13.778], [-1.956, 4.753, 15.157], [-5.106, 0.466, 15.699], [-2.855, 2.027, 15.21], [0.256, 3.161, 15.73], [0.171, 1.411, 18.052], [-4.159, 2.276, 17.11], [-0.615, 5.01, 17.026], [-2.618, 6.076, 17.689], [-1.983, 3.362, 18.071], [1.47, 4.307, 17.908], [-4.053, 2.124, 19.595], [-1.3, 6.517, 20.318], [-3.519, 4.942, 20.179], [-2.119, 3.138, 20.533], [0.936, 6.164, 20.747], [0.049, 3.884, 20.252], [-3.334, 1.952, 22.263], [0.074, 7.488, 22.55], [-1.679, 4.454, 22.426], [1.434, 4.808, 22.639]]}, "structure_relaxed_in_r2scan": {"lattice_angstrom": [[0.0, 5.523, 0.0], [-6.377, 0.0, 0.0], [0.016, 4.241, 36.745]], "species": ["P", "P", "Pd", "Pd", "Pd", "Pd", "Pd", "Pd", "Ga", "Ga", "N", "N", "N", "N", "Ga", "Ga", "Ga", "Ga", "N", "N", "N", "N", "Ga", "Ga", "Ga", "Ga", "N", "N", "N", "N", "Ga", "Ga", "Ga", "Ga", "N", "N", "N", "N", "Ga", "Ga", "Ga", "Ga", "N", "N", "N", "N", "Ga", "Ga", "Ga", "Ga", "N", "N", "N", "N", "Ga", "Ga", "Ga", "Ga", "N", "N", "N", "N", "Ga", "Ga", "Ga", "Ga", "N", "N", "N", "N", "Ga", "Ga", "Ga", "Ga", "Pd", "Pd", "Pd", "Pd", "P", "P", "Pd", "Pd", "Pd", "Pd", "Pd", "P", "P", "Pd", "Pd", "Pd", "Pd", "Pd", "Pd", "P", "P", "Pd", "Pd", "Pd", "Pd", "Pd"], "cartesian_positions_angstrom": [[-4.13, 4.42, -12.659], [-0.632, 1.619, -12.666], [-4.827, 2.287, -11.979], [-2.148, 3.275, -11.948], [-6.321, 4.988, -11.968], [-2.652, 0.519, -11.817], [-0.537, 1.753, -10.246], [-4.229, 4.411, -10.215], [-1.46, 4.706, -9.955], [-3.301, 2.005, -9.935], [-0.028, 1.83, -8.107], [-1.561, 4.601, -8.068], [-4.751, 4.589, -8.102], [-3.216, 1.842, -8.054], [-6.312, 0.02, -7.487], [-3.198, 5.501, -7.458], [-4.847, 2.777, -7.478], [-1.576, 2.74, -7.451], [-3.178, 0.001, -5.503], [-4.792, 2.758, -5.505], [0.011, -0.003, -5.511], [-1.6, 2.763, -5.499], [-4.778, 4.598, -4.876], [-0.002, 1.836, -4.874], [-1.583, 4.606, -4.876], [-3.197, 1.844, -4.876], [-4.783, 4.602, -2.917], [0.0, 1.841, -2.917], [-1.594, 4.602, -2.917], [-3.188, 1.841, -2.917], [-3.188, 0.0, -2.277], [-4.783, 2.761, -2.277], [0.0, 0.0, -2.277], [-1.594, 2.761, -2.277], [-3.188, 0.0, -0.32], [-4.783, 2.761, -0.32], [0.0, 0.0, -0.32], [-1.594, 2.761, -0.32], [-4.783, 4.602, 0.32], [0.0, 1.841, 0.32], [-1.594, 4.602, 0.32], [-3.188, 1.841, 0.32], [-4.783, 4.602, 2.277], [0.0, 1.841, 2.277], [-1.594, 4.602, 2.277], [-3.188, 1.841, 2.277], [-3.188, 0.0, 2.917], [-4.783, 2.761, 2.917], [0.0, 0.0, 2.917], [-1.594, 2.761, 2.917], [-3.19, -0.0, 4.874], [-4.782, 2.759, 4.874], [-0.002, -0.003, 4.874], [-1.594, 2.762, 4.874], [-4.784, 4.6, 5.506], [-0.001, 1.839, 5.506], [-1.598, 4.602, 5.509], [-3.187, 1.841, 5.509], [-3.183, 1.839, 7.466], [-0.001, 1.832, 7.463], [-4.786, 4.593, 7.462], [-1.604, 4.601, 7.466], [-0.003, -0.012, 8.097], [-4.783, 2.749, 8.097], [-3.2, -0.0, 8.104], [-1.588, 2.762, 8.104], [-4.786, 2.735, 10.055], [-1.568, 2.78, 10.064], [-6.381, -0.024, 10.058], [-3.224, 0.014, 10.066], [-1.618, 4.628, 10.745], [-4.792, 4.563, 10.753], [-6.379, 1.806, 10.748], [-3.172, 1.862, 10.748], [0.534, 4.693, 13.112], [-3.057, 3.751, 12.819], [-1.781, 1.0, 12.83], [-5.335, 1.935, 13.115], [-0.999, 3.014, 13.749], [-3.822, 0.248, 13.791], [-1.92, 4.838, 15.124], [-5.131, 0.446, 15.703], [-2.861, 2.093, 15.215], [0.198, 3.109, 15.738], [0.167, 1.354, 18.085], [-4.176, 2.208, 17.141], [-0.598, 4.934, 17.034], [-2.57, 6.08, 17.689], [-1.986, 3.348, 18.05], [1.502, 4.262, 17.868], [-4.092, 2.127, 19.61], [-1.324, 6.534, 20.369], [-3.525, 4.946, 20.14], [-2.167, 3.132, 20.548], [0.924, 6.116, 20.696], [-0.012, 3.904, 20.176], [-3.353, 1.925, 22.253], [0.148, 7.477, 22.532], [-1.647, 4.485, 22.403], [1.433, 4.784, 22.605]]}}], "notes_on_the_results": {"notes": ["the search could add or remove atoms at the chemical potentials given, as if from a reservoir, and the interface energy includes what that gained; had the two crystals been their only source, with pure elements left over, the same cells would give 1.55 J/m², or less if those elements reacted in turn", "in cell 2 the thin contact has sheared, changed its structure or lost its order, as most atoms in its middle have left its crystal's sites, and the interface energy includes what that gained"]}, "run_times": ["structure search with the learned potential PET-MAD, 2 runs (100 to 155 atoms): 618 to 950 s each on 16 vCPUs (AMD EPYC).", "r²SCAN relaxation in our DFT code, 2 runs (100 to 155 atoms): 60 to 146 s each on 16 vCPUs (AMD EPYC).", "r²SCAN single point in our DFT code (155 atoms): 1,504 s on 16 vCPUs (AMD EPYC).", "r²SCAN single point in our DFT code (100 atoms): 138 s on 16 vCPUs (AMD EPYC)."]}